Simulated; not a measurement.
{"formula": "Nd(IO3)3", "space_group": "P2_1/c", "property": "point defect", "of": {"defect": "interstitial O"}, "method": {"name": "HSE06 supercell at one k-point, with the atoms held where r²SCAN left them after a search in PBEsol, and corrected for its size", "program": "VASP 6.6.1, with our DFT code for the band gap and the permittivities, and pydefect 0.10.1 for the correction"}, "notes": ["Charges from +2 to −2 were calculated, in a supercell of 104 atoms whose images lie 10.7 Å apart. There, at one mean-value k-point, away from Γ, VASP relaxed 18 defect structures with PBEsol, and then, with r²SCAN, the best at each charge that the defect held. A relaxation stops, often at its first step in the second functional, once it is predicted to gain under 4 meV more in the first or 8 meV in the second, and that gain is counted. One that runs out of steps may have up to 50 meV left. The size correction (after Kumagai and Oba) uses a static permittivity of 8.8 to 15.2 by axis.", "Each charge's spin was chosen at a k-point that splits degenerate levels, and in PBEsol unless another came close there, so a higher one may be the true one. Only its likeliest places were calculated, so a lower one may have been missed. Only the nearest neighbours are listed, so longer bonds may be left out.", "The remaining notes are on the crystal's structure and ground state.", "Nd is calculated as trivalent, with its 4f electrons held in the core, so their moment and levels are left out. Its PAW file is pslibrary's, regenerated with an added f projector that was set by agreement with VASP.", "The gap in r²SCAN is usually too narrow, but the 4f levels that are left out, above all Pr's and Tb's, can really lie inside a wide gap, and make the real one narrower still.", "The ground state's values with spin–orbit coupling are our DFT code's without it, plus the changes that VASP finds in r²SCAN, since our DFT code can't add it with our PAW files that hold 4f electrons in the core."], "caution": "Some of these results are doubtful; see the notes after them.", "structure": {"cell": {"a": 8.866, "b": 5.947, "c": 16.839, "beta": 114.56}, "sites": [["Nd", "4e", 0.1396, 0.2313, 0.0996], ["I", "4e", 0.0703, 0.1863, 0.3507], ["I", "4e", 0.3591, 0.6393, 0.5225], ["I", "4e", 0.4168, 0.5916, 0.801], ["O", "4e", 0.0609, 0.0528, 0.703], ["O", "4e", 0.0931, 0.0894, 0.458], ["O", "4e", 0.0952, 0.609, 0.67], ["O", "4e", 0.1349, 0.5975, 0.4911], ["O", "4e", 0.3338, 0.5892, 0.8829], ["O", "4e", 0.3428, 0.1834, 0.2548], ["O", "4e", 0.3595, 0.0859, 0.9471], ["O", "4e", 0.3702, 0.5003, 0.1329], ["O", "4e", 0.4028, 0.0304, 0.1194]], "relaxed_in": "r²SCAN", "starting_structure": "a calculated one from the Materials Project"}, "values": {"host_band_gap_eV": 4.91, "stable_charges": [2, 1, 0, -2], "transition_levels": [{"charges": "+2/+1", "above_valence_band_eV": 1.31, "below_conduction_band_eV": 3.6}, {"charges": "+1/0", "above_valence_band_eV": 1.34, "below_conduction_band_eV": 3.56}, {"charges": "0/-2", "above_valence_band_eV": 2.43, "below_conduction_band_eV": 2.48}]}, "ground_state": {"method": "r²SCAN", "program": "our DFT code", "energy_above_hull_meV_per_atom": 0, "magnetic_order_without_4f_moments": "none"}, "notes_on_the_results": {"notes": ["VASP then ran HSE06 on five of the defect's structures and on the perfect cell, with the atoms held. Those are the states that were stable in r²SCAN or might become so, and the hybrid hasn't tested any other charge. The valence-band top is the perfect cell's highest level, moved by r²SCAN's step from its k-point to the true top, and the gap of 4.9 eV is HSE06's by our DFT code. These values leave out spin–orbit coupling, which narrows the ground state's gap by 0.09 eV. The 4f electrons of Nd are held in the core, so any band edge, level or trapping that they would bring is left out.", "As the Fermi level rises through the gap, the defect's charge goes from +2 to +1, then 0, then −2. (+2/+1) lies 1.31 eV above the valence-band top and 3.60 eV below the conduction-band bottom. (+1/0) lies 1.34 eV above the valence-band top and 3.56 eV below the conduction-band bottom. (0/−2) lies 2.43 eV above the valence-band top and 2.48 eV below the conduction-band bottom. It takes more than one electron at once (negative U), and there the charge −1 lies 0.41 eV higher.", "Counting from the valence-band top, the study from r²SCAN's energies, in the same gap, has (+2/+1) at 1.29 eV; (+1/0) at 1.43 eV; (0/−2) at 2.40 eV.", "At a charge of −2, it has 2 I at 1.94 to 2.29 Å and 1 Nd at 2.48 Å, and one O atom has moved 0.7 Å away from it. At a charge of 0, it has 1 O at 1.48 Å. At a charge of +1, with one unpaired electron and 91% of the atoms' spin on two O, it has 1 O at 1.32 Å. At a charge of +2, with two unpaired electrons and 93% of the atoms' spin on two O, it has 1 O at 1.24 Å, and one I atom has moved 1.0 Å away from it.", "At a charge of +2, HSE06 leaves a force of 2.2 eV/Å, net of any in the perfect cell, on an atom, so that state might gain up to some tenths of an eV by relaxing.", "The charge +1 is stable by only 0.02 eV, which is within this method's error, so it may not be stable at all. HSE06 often makes so wide a gap too narrow, by a few tenths of an eV or, in the widest, by over 2 eV, so levels may lie further from one edge or both than is given, and one just inside the true gap may be missed."], "on_the_method": {"known_error": "This sort of defect wasn't checked systematically, but donors' levels deeper than 0.1 eV were 0.3 eV from measured ones on average, and anion vacancies' 0.5 eV."}}, "run_times": {"this_property": ["Our DFT code, r²SCAN single point (52 atoms, 12 k-points): 10 s on 16 vCPUs (AMD EPYC).", "Our DFT code, HSE06 single point with band energies (52 atoms, 8 k-points, bands at 2 k-points): 5.0 min on 32 vCPUs (Intel Xeon).", "Our DFT code, r²SCAN single point with band energies (52 atoms, 30 k-points, bands at 4 k-points): 18 s on 16 vCPUs (Intel Xeon).", "Our DFT code, r²SCAN DFPT Γ-point phonons, permittivity and Born charges with their ground state (52 atoms, 12 k-points, 48-point k-mesh for the field's response in a reduced basis): 86 min on 16 vCPUs (AMD EPYC).", "pydefect, finite-size charge corrections, 21 runs: 2 to 4 s each on 4 vCPUs, summing to 57 s.", "Its runs, timed or not, include those on the perfect crystal, and the semilocal search for the defect's structures."]}}